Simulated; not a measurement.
{"formula": "InPS4", "space_group": "I-4", "property": "Seebeck coefficient against doping and temperature", "of": {"carriers": "holes"}, "method": {"name": "Boltzmann equation at a constant relaxation time, on r²SCAN's bands with spin–orbit coupling", "program": "The DFT code and BoltzTraP2 26.3.1"}, "notes": ["BoltzTraP2 interpolated the bands from 228 k-points that symmetry leaves distinct, and misses further points near the edges by about 1 meV.", "Each mass is that of one parabolic band with as many holes and the same conductivity or Seebeck coefficient.", "The values without an axis are for grains of all orientations side by side.", "While one sign of carrier conducts, the coefficient depends on how the relaxation time changes with energy, and not on its length. The second set of values has scattering in proportion to the density of states, which in doped crystals missed measurements by more, nearly always falling short, and sometimes had the wrong sign.", "Doping only moves the Fermi level in the static crystal's bands, which is crude at 10²¹ per cm³. Phonon drag and polarons are left out, and whether the crystal can be so doped or so heated isn't calculated.", "The remaining notes are on the crystal's structure and ground state.", "The gap in r²SCAN is typically 20 to 30% too narrow, by our tests."], "caution": "Some of these results are doubtful; see the notes after them.", "values": {"net_doping_per_cm3": [1e+18, 1e+19, 1e+20, 1e+21], "seebeck_coefficient_microvolt_per_K": {"300 K": [556, 359, 176, 74], "600 K": [677, 479, 288, 135], "900 K": [755, 557, 362, 186]}, "seebeck_coefficient_with_scattering_by_density_of_states_microvolt_per_K": {"300 K": [490, 294, 115, -11], "600 K": [588, 390, 198, 35], "900 K": [657, 459, 263, 86]}, "seebeck_coefficient_by_axis_microvolt_per_K": {"a": {"300 K": [557, 361, 178, 79], "600 K": [683, 486, 295, 145], "900 K": [763, 564, 369, 193]}, "c": {"300 K": [553, 357, 174, 67], "600 K": [667, 469, 277, 120], "900 K": [743, 545, 350, 175]}}, "conductivity_over_relaxation_time_1e18_per_ohm_m_s": {"300 K": [0.027, 0.26, 2.5, 17], "600 K": [0.019, 0.19, 1.8, 14], "900 K": [0.013, 0.13, 1.3, 11]}, "conductivity_over_relaxation_time_by_axis_1e18_per_ohm_m_s": {"a": {"300 K": [0.023, 0.23, 2.1, 15], "600 K": [0.017, 0.17, 1.6, 13], "900 K": [0.012, 0.12, 1.2, 10]}, "c": {"300 K": [0.034, 0.34, 3.2, 20], "600 K": [0.023, 0.23, 2.2, 16], "900 K": [0.016, 0.16, 1.5, 12]}}, "fermi_level_below_the_valence_band_top_eV": {"300 K": [-0.1, -0.04, 0.03, 0.16], "600 K": [-0.28, -0.16, -0.03, 0.12], "900 K": [-0.49, -0.31, -0.13, 0.07]}, "conductivity_mass_in_electron_masses": {"300 K": [1.1, 1.1, 1.1, 1.7], "600 K": [1.5, 1.5, 1.6, 2.1], "900 K": [2.1, 2.1, 2.1, 2.6]}, "seebeck_mass_in_electron_masses": {"300 K": [1.6, 1.6, 1.7, 2.5], "600 K": [2.1, 2.1, 2.1, 2.6], "900 K": [2.5, 2.5, 2.6, 2.8]}, "highest_power_factor_over_relaxation_time_1e10_W_per_m_K2_s": {"300 K": 9.1, "600 K": 25, "900 K": 38}, "doping_at_that_power_factor_per_cm3": {"300 K": 1e+21, "600 K": 1e+21, "900 K": 1e+21}, "seebeck_coefficient_at_that_power_factor_microvolt_per_K": {"300 K": 74, "600 K": 135, "900 K": 186}, "with_a_coefficient_of_at_least_100_microvolt_per_K": {"highest_power_factor_over_relaxation_time_1e10_W_per_m_K2_s": {"300 K": 8.2}, "doping_at_that_power_factor_per_cm3": {"300 K": 3e+20}, "seebeck_coefficient_at_that_power_factor_microvolt_per_K": {"300 K": 118}}, "gap_of_these_bands_eV": 2.87}, "structure": {"cell": {"a": 5.757, "c": 9.043}, "sites": [["In", "2a", 0, 0, 0], ["P", "2c", 0, 0.5, 0.25], ["S", "8g", 0.1953, 0.2688, 0.3693]], "relaxed_in": "r²SCAN", "starting_structure": "a measured one from the Crystallography Open Database"}, "ground_state": {"method": "r²SCAN", "program": "dft", "energy_above_hull_meV_per_atom": 0, "magnetic_order": "none"}, "notes_on_the_results": {"notes": ["The bands have a gap of 2.87 eV, against a gap of 2.87 eV without spin–orbit coupling.", "Within 0.3 eV of their top, the valence bands have maxima at the zone-boundary point k = (0.5, 0.5, 0) (2 valleys). Here k is in the reciprocal axes of the conventional cell. Valleys with a barrier of under 15 meV between them count as one.", "The highest power factor is sought among the dopings of 10¹⁷ to 10²¹ per cm³ that give the coefficient the carriers' own sign, and leave the Fermi level within 0.5 eV of the gap. At 300, 600 and 900 K it is still rising at one of those limits. At 300 K its coefficient is under 100 μV/K in size, so the carriers' own conduction of heat would leave a poor thermoelectric.", "The remaining notes are on the crystal's structure and ground state.", "Learned potentials relaxed some other structures of this formula and put them higher, and DFT didn't calculate them, so one may still be lower."], "on_the_method": {"known_error": "In our only tests with gaps over 1 eV in r²SCAN, on three oxides and TiCoSb, whose gaps reach 2.2 eV, it fell short of all 14 measured coefficients, typically by a third."}}, "run_times": {"this_property": ["r²SCAN+SOC single point with band energies, 3 runs (6 atoms, 4×4×4 k-mesh): from 8 s (bands at 39 k-points) to 20 s (bands at 187 k-points) on 16 vCPUs (AMD EPYC), summing to 41 s.", "BoltzTraP2, band interpolation and Boltzmann transport (6 atoms, 14 bands, 228 irreducible k-points): 11 s on 4 vCPUs (AMD EPYC).", "BoltzTraP2, band interpolation and search for valleys (6 atoms, 14 bands, 228 irreducible k-points): 4 s on 4 vCPUs (AMD EPYC).", "Together these used 12 vCPU-minutes."]}}